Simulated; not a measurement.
{"formula": "Ba5Pt2O9", "space_group": "P321", "property": "band gap under pressure", "method": {"name": "r²SCAN, from cells of slightly less and more volume with the shape and atoms relaxed, at 0 K", "program": "dft", "known_error": "In our tests of r²SCAN on nine mostly stiff crystals without moments, the gap's dE/d ln V was on average 1.0 eV from the measured one and its dE/dP 7 meV per GPa, though a soft crystal's error per GPa can be many times that."}, "notes": ["The slopes leave out spin–orbit coupling, which can change them.", "The remaining notes are on the crystal's structure and ground state.", "In our tests on compounds of Rh, Ir, Pd, Pt or Au with oxygen or a halogen, the gap in r²SCAN was typically 30 to 50% narrower than HSE06's, which may itself be too wide.", "With spin–orbit coupling a gap in r²SCAN is usually too narrow, so it needn't be nearer the real one than the gap without."], "caution": "Some of these results are doubtful; see the notes after them.", "values": {"gap_slope_with_pressure_meV_per_GPa": 11.7, "gap_slope_with_log_volume_eV": -0.99, "least_direct_gap_slope_with_log_volume_eV": -1.27, "hydrostatic_bulk_modulus_GPa": 84.8}, "structure": {"cell": {"a": 10.188, "c": 8.926}, "sites": [["Ba", "1a", 0, 0, 0], ["Ba", "2d", "1/3", "2/3", 0.2466], ["Ba", "3e", 0.6339, 0, 0], ["Ba", "3f", 0.6697, 0, 0.5], ["Ba", "6g", 0.0313, 0.3347, 0.7361], ["Pt", "2c", 0, 0, 0.3458], ["Pt", "2d", "1/3", "2/3", 0.5912], ["Pt", "2d", "1/3", "2/3", 0.9001], ["O", "3f", 0.1484, 0, 0.5], ["O", "6g", 0.0069, 0.8329, 0.2215], ["O", "6g", 0.1718, 0.6497, 0.7458], ["O", "6g", 0.1754, 0.4897, 0.0251], ["O", "6g", 0.1764, 0.4938, 0.4664]], "relaxed_in": "r²SCAN", "starting_structure": "a calculated one from the Materials Project"}, "ground_state": {"method": "r²SCAN", "program": "dft", "energy_above_hull_meV_per_atom": 0, "band_gap_eV": 2.4, "band_gap_with_spin_orbit_eV": 2.28, "magnetic_order": "none"}, "notes_on_the_results": {"notes": ["With 2% less and more volume (steps of 0.02 in ln V), and the shape and atoms relaxed, the pressure changes by +1.79 and −1.60 GPa, which is a bulk modulus of 84.8 GPa. Each 1% of volume changes a by 0.38% and c by 0.25%.", "The r²SCAN gap changes by +19 meV when squeezed and by −20 meV when stretched, so dE/d ln V is −0.99 eV and dE/dP is 11.7 meV per GPa.", "The least direct gap changes by +25 meV when squeezed and by −26 meV when stretched, so its dE/d ln V is −1.27 eV and its dE/dP is 14.9 meV per GPa.", "A slope of under 1 eV in the volume is within the method's error, so even its sign is unsure.", "The remaining notes are on the crystal's structure and ground state.", "The ground state's band edges weren't searched for again with spin–orbit coupling, so its gap with that may be too wide."]}, "run_times": {"this_property": ["r²SCAN relaxation in a fixed cell, 5 runs (48 atoms, 80 k-points): from 56 s (2 steps) to 1.9 min (5 steps) on 16 vCPUs (AMD EPYC), summing to 7.0 min.", "r²SCAN single point with band energies, 3 runs (48 atoms, 18 k-points, bands at 21 k-points): 36 to 39 s each on 16 vCPUs (AMD EPYC), summing to 1.9 min.", "Together these used 2.3 vCPU-hours."]}}